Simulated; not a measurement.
{"formula": "YPd4ZnAl2", "space_group": "R-3m", "property": "orbital make-up of the electronic states", "method": {"name": "r²SCAN, with Löwdin's projections of the states", "program": "our DFT code", "known_error": "In our tests on 61 crystals, our DFT code and VASP agreed within 0.05 eV on a centre and 1 point on a share nine times in ten, but another choice of orbitals often changes a share by 10 to 60% of itself, and typically moves a centre by 0.1 eV, or by 0.3 for an early metal's d and 0.7 for a metal's p."}, "notes": ["Our DFT code projects the states on free atoms' orbitals, made orthogonal by Löwdin's method, and our own script averages over energy, so counts and shares are approximate.", "A shell's centre is the mean energy of the middle 80% of its filled states, over all its element's atoms, and its marks are the means around their 10% and 90% points. Its count includes its share of the bonds, so a formally empty shell has one too.", "In our tests against measurement (in arXiv:1505.05245 and arXiv:2007.11150), r²SCAN put the d states of Zn and Cd 1.6 to 3.2 eV too high.", "Energies are from the Fermi level, and states are counted down to −12 eV, or −17 for Y 4d, Zn 3d and Al 3p. A shell may have gaps between its marks, so its centre is a mean and needn't be a level. Weight in a distant band can pull a mark far out, and the centre too.", "Densities of states are of both spins, and are converged to about 5%, except beside narrow peaks and in dips. Those at the Fermi level are averaged over about 0.1 eV, so beside a steep edge they take in its tail.", "The rest of the states lies in shells that aren't named, such as most elements' outer s, or in no orbital, as between the atoms. Most metals' empty p shells aren't projected on, so their neighbours' counts and shares take in part of that weight.", "The d shell of Y is wide enough to take in part of the neighbours' states, so its weight in the filled states and at the Fermi level can be too high."], "values": {"filled_shells": {"Y 4d": {"electrons_per_atom": 1.8, "centre_eV": -2.14, "lower_mark_eV": -5.3, "upper_mark_eV": -0.2}, "Pd 4d": {"electrons_per_atom": 9.4, "centre_eV": -3.55, "lower_mark_eV": -5.3, "upper_mark_eV": -2.2}, "Zn 3d": {"electrons_per_atom": 10.0, "centre_eV": -7.62, "lower_mark_eV": -7.9, "upper_mark_eV": -6.4}, "Al 3p": {"electrons_per_atom": 2.3, "centre_eV": -3.26, "lower_mark_eV": -6.5, "upper_mark_eV": -0.4}}, "states_at_the_fermi_level_per_eV_per_atom": 0.41, "mean_states_per_eV_per_atom_in_ranges_from_the_fermi_level": {"−1.5 to 0 eV": 0.39, "−0.3 to 0 eV": 0.47, "0 to 0.3 eV": 0.33, "0 to 1.5 eV": 0.39}, "shares_at_the_fermi_level_percent": {"Al 3p": 28, "Y 4d": 28, "Pd 4d": 20, "the rest": 25}, "states_at_the_fermi_level_per_eV_per_atom_of_its_element": {"Y 4d": 0.9, "Pd 4d": 0.16, "Zn 3d": 0.01, "Al 3p": 0.45}}, "structure": {"cell": {"a": 4.264, "c": 25.373}, "sites": [["Y", "3a", 0, 0, 0], ["Pd", "6c", 0, 0, 0.1319], ["Pd", "6c", 0, 0, 0.4018], ["Zn", "3b", 0, 0, 0.5], ["Al", "6c", 0, 0, 0.2394]], "relaxed_in": "r²SCAN", "starting_structure": "a calculated one from the Alexandria database"}, "ground_state": {"method": "r²SCAN", "program": "our DFT code", "energy_above_hull_meV_per_atom": 68, "magnetic_order": "none"}, "notes_on_the_results": {"notes": ["Within 1.5 eV of the Fermi level the density of states, per eV and atom and averaged over about 0.1 eV, is highest (0.54) at −0.50 eV. Within 1.5 eV of the Fermi level it is lowest (0.25) at −1.35 eV."]}, "run_times": {"this_property": ["Our DFT code, r²SCAN single point with density of states (8 atoms, 10×10×10 k-mesh, 18×18×18 k-mesh for the density of states): 27 s on 16 vCPUs (AMD EPYC)."]}}